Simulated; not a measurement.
{"formula": "SrTa4O11", "space_group": "P6_322", "property": "spin–orbit splittings at the band edges", "method": {"name": "r²SCAN with spin–orbit coupling", "program": "dft", "known_error": "In our tests on 11 semiconductors with no atom heavier than tellurium, r²SCAN's split-off energies were typically 5% under the measured ones (in Carrier and Wei, arXiv:cond-mat/0403409), while its gaps are usually too narrow, and its spin splittings have had only one test against measurement (Sakano et al., arXiv:1205.3005)."}, "notes": ["The bands, and so the gap, were made self-consistent with spin–orbit coupling, with no atom moved.", "Coordinates of k are in the reciprocal axes of the conventional cell.", "The remaining notes are on the crystal's structure and ground state.", "In a wide-gap oxide of Ti, V, Nb, Ta, Mo or W, the gap in r²SCAN is typically 0 to 15% below the measured edge of absorption, by our tests.", "With spin–orbit coupling a gap in r²SCAN is usually too narrow, so it needn't be nearer the real one than the gap without."], "values": {"r²SCAN_gap_without_the_coupling_eV": 4.05, "r²SCAN_gap_with_the_coupling_eV": 3.84, "valence_top_at": "near k = (0, 0, 0.44)", "conduction_bottom_at": "near k = (0.33, 0.33, 0.12)", "valence_spin_splitting_meV": 8, "valence_spin_splitting_coefficient_α_eV_Å": 0.13, "conduction_spin_splitting_meV": 80}, "structure": {"cell": {"a": 6.263, "c": 12.356}, "sites": [["Sr", "2c", "1/3", "2/3", 0.25], ["Ta", "2d", "1/3", "2/3", 0.75], ["Ta", "6g", 0.6433, 0, 0], ["O", "4f", "1/3", "2/3", 0.0342], ["O", "6g", 0.2448, 0, 0], ["O", "12i", 0.0624, 0.4343, 0.6542]], "relaxed_in": "r²SCAN", "starting_structure": "a measured one from the Crystallography Open Database"}, "ground_state": {"method": "r²SCAN", "program": "dft", "energy_above_hull_meV_per_atom": 0, "magnetic_order": "none"}, "notes_on_the_results": {"notes": ["Without the coupling, neither edge is a threefold level that lies clear of the other bands, so no split-off energy is given.", "Spins at the valence edge: the band's two branches lie 7.8 meV apart. The edge lies 0.032 Å⁻¹ from A, where time reversal makes them meet, and 2.2 meV higher than the band there. Near A they part by 2αk, with a linear coefficient α of 0.13 eV Å along [0 0 1] and next to nothing across it. The spins keep mostly to one axis, along [0 0 1]. Their component along it makes up 100% of their squared length, with each direction of k weighted by its splitting squared.", "Spins at the conduction edge: the band's two branches lie 80 meV apart, with their spins along [0 0 1]. The edge is a valley away from the k-points at which time reversal makes them meet, so it has no Rashba coefficient. Of such points the band comes nearest to the edge at L, 147 meV higher, near which its branches part by 2αk, with α of 0.65 eV Å along [0 0 1] and next to nothing across it."]}, "run_times": {"this_property": ["r²SCAN+SOC single point with band energies (32 atoms, 32 k-points, with a search for the band edges): 7.2 min on 16 vCPUs (AMD EPYC)."]}}